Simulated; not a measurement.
{"formula": "Zr8Fe2Rh", "space_group": "C2/m", "property": "orbital make-up of the electronic states", "method": {"name": "r²SCAN, with Löwdin's projections of the states", "program": "our DFT code", "known_error": "In our tests on 61 crystals, our DFT code and VASP agreed within 0.05 eV on a centre and 1 point on a share nine times in ten, but another choice of orbitals often changes a share by 10 to 60% of itself, and typically moves a centre by 0.1 eV, or by 0.3 for an early metal's d and 0.7 for a metal's p."}, "notes": ["Our DFT code projects the states on free atoms' orbitals, made orthogonal by Löwdin's method, and our own script averages over energy, so counts and shares are approximate.", "A shell's centre is the mean energy of the middle 80% of its filled states, over all its element's atoms, and its marks are the means around their 10% and 90% points. Its count includes its share of the bonds, so a formally empty shell has one too.", "Energies are from the Fermi level, and states are counted down to −12 eV, or −17 for Zr 4d. A shell may have gaps between its marks, so its centre is a mean and needn't be a level. Weight in a distant band can pull a mark far out, and the centre too.", "Densities of states are of both spins, and are converged to about 5%, except beside narrow peaks and in dips. Those at the Fermi level are averaged over about 0.1 eV, so beside a steep edge they take in its tail.", "The rest of the states lies in shells that aren't named, such as most elements' outer s, or in no orbital, as between the atoms. Most metals' empty p shells aren't projected on, so their neighbours' counts and shares take in part of that weight.", "The remaining notes are on the crystal's structure and ground state.", "r²SCAN puts the magnetic metals Cr, Fe and Co too low in energy beside many of their compounds, so one that has been made can seem unstable, most of all where that element is among its competing phases.", "r²SCAN can give a metal moments that are too large, or that the real one lacks, and can choose the wrong order."], "values": {"filled_shells": {"Zr 4d": {"electrons_per_atom": 3.1, "centre_eV": -1.85, "lower_mark_eV": -3.5, "upper_mark_eV": -0.4}, "Fe 3d": {"electrons_per_atom": 6.9, "centre_eV": -1.83, "lower_mark_eV": -2.9, "upper_mark_eV": -0.7}, "Rh 4d": {"electrons_per_atom": 8.3, "centre_eV": -3.17, "lower_mark_eV": -3.8, "upper_mark_eV": -1.7}}, "states_at_the_fermi_level_per_eV_per_atom": 0.69, "mean_states_per_eV_per_atom_in_ranges_from_the_fermi_level": {"−1.5 to 0 eV": 1.07, "−0.3 to 0 eV": 0.8, "0 to 0.3 eV": 0.81, "0 to 1.5 eV": 1.12}, "shares_at_the_fermi_level_percent": {"Zr 4d": 66, "Fe 3d": 13, "Rh 4d": 5, "the rest": 16}, "states_at_the_fermi_level_per_eV_per_atom_of_its_element": {"Zr 4d": 0.63, "Fe 3d": 0.49, "Rh 4d": 0.36}}, "structure": {"cell": {"a": 16.553, "b": 4.692, "c": 5.984, "beta": 110.15}, "sites": [["Zr", "4i", 0.0941, 0, 0.4836], ["Zr", "4i", 0.1778, 0, 0.0214], ["Zr", "4i", 0.2997, 0, 0.6549], ["Zr", "4i", 0.4696, 0, 0.2242], ["Fe", "4i", 0.3334, 0, 0.2546], ["Rh", "2a", 0, 0, 0]], "relaxed_in": "r²SCAN", "starting_structure": "a calculated one from the Alexandria database"}, "ground_state": {"method": "r²SCAN", "program": "our DFT code", "energy_above_hull_meV_per_atom": 113, "magnetic_order": "antiferromagnetic"}, "notes_on_the_results": {"notes": ["Within 1.5 eV of the Fermi level the density of states, per eV and atom and averaged over about 0.1 eV, is highest (1.42) at +1.30 eV. Within 1.5 eV of the Fermi level it is lowest (0.69) at the Fermi level."]}, "run_times": {"this_property": ["Our DFT code, r²SCAN single point with density of states (22 atoms, 144 k-points, 770-point k-mesh for the density of states, spin-polarised): 21 min on 16 vCPUs (AMD EPYC)."]}}